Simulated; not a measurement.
{"formula": "ZnSnO3", "space_group": "R-3", "property": "point defect", "of": {"defect": "Al on Zn's site"}, "method": {"name": "r²SCAN supercell at one k-point, searched from several starting structures in PBEsol, relaxed in VASP, given its energies by single points in our DFT code, corrected for its size, and set against HSE06's band edges", "program": "VASP 6.6.1 for the supercells' structures, with our DFT code for their energies, our DFT code for the band edges and the permittivity, and pydefect 0.10.1 for the correction", "known_error": "Twenty donors' levels were 0.15 eV from measured ones on average, but the seven deeper than 0.1 eV were 0.4 off and the worst 1.4; formation energies were 0.5 eV off for Schottky and Frenkel pairs, nearly all in halides, and a like calculation of neutral oxygen vacancies was 0.8 eV off. All those tests but the oxygen vacancies' had VASP's energies for the supercells, and not our DFT code's. The cells weren't relaxed again in our DFT code, which would usually change the energies only slightly."}, "notes": ["Charges from +1 to −1 were calculated, in a supercell of 80 atoms whose images lie 10.6 Å apart. There, at one mean-value k-point, away from Γ, VASP relaxed ten defect structures with PBEsol, and then, with r²SCAN, the best at each charge that the defect held. A relaxation stops, often at its first step in the second functional, once it is predicted to gain under 4 meV more in the first or 8 meV in the second, and that gain is counted. One that runs out of steps may have up to 50 meV left. The size correction (after Kumagai and Oba) uses a static permittivity of 11.8 to 17.7 by axis.", "The remaining notes are on the crystal's structure and ground state.", "A real form can lie above another if it is made at high pressure or temperature. DFT can also misrank two forms, as r²SCAN puts rutile above anatase, and hcp Co above bcc.", "The gap of an oxide of Zn, Cd, In or tetravalent Sn in r²SCAN is often half the real one."], "caution": "Some of these results are doubtful; see the notes after them.", "values": {"host_band_gap_eV": 3.35, "stable_charges": [1, 0], "further_charges_may_be_stable": true, "transition_levels": [{"charges": "+1/0", "above_valence_band_eV": 3.34, "below_conduction_band_eV": 0.02, "kind": "shallow donor"}], "formation_energy_with_fermi_level_at_valence_band_top_eV": {"+1": -2.41, "0": 0.92}, "formation_energy_with_fermi_level_in_mid_gap_eV": -0.74, "growth_for_these_energies": {"favours_the_defect": "most", "chemical_potentials_from_elements_at_0_K_eV": {"Al": -4.3, "Zn": -0.47}, "in_equilibrium_with": ["the phases into which the crystal would decompose, in its place", "elemental Sn", "solid SnO₂ from the Materials Project", "solid ZnO from the Materials Project", "solid ZnAl₂O₄ from the Materials Project"]}}, "structure": {"cell": {"a": 5.3, "c": 14.058}, "sites": [["Zn", "6c", 0, 0, 0.1351], ["Sn", "6c", 0, 0, 0.3503], ["O", "18f", 0.0074, 0.3061, 0.2519]], "relaxed_in": "r²SCAN", "starting_structure": "a calculated one from the Materials Project"}, "ground_state": {"method": "r²SCAN", "program": "our DFT code", "energy_above_hull_meV_per_atom": 55, "magnetic_order": "none"}, "notes_on_the_results": {"notes": ["Aligned by the mean electrostatic potential, HSE06's valence-band top lies 0.91 eV below r²SCAN's, and its conduction-band bottom 0.24 eV above r²SCAN's, whose gap is 2.21 eV with the supercell's settings. These values leave out spin–orbit coupling, which hardly changes the ground state's gap. Unless it is said below, a deep level stays put while those edges move, so its depth changes by that edge's shift.", "The formation energies and levels are from single points in our DFT code with r²SCAN, at the same k-point, on the structures that VASP relaxed: the perfect cell's and the defect's at a charge of +1. The elements' energies are our DFT code's too, as the chemical potentials are. The structures, the spins, the orbitals that decide which states count and the band masses are VASP's. So are r²SCAN's own gap and band edges above.", "The level (+1/0) is shallow: no deeper state of its electron was found by a search that began in PBEsol, and a hydrogen-like model with a calculated band mass of 0.23 free-electron masses binds it by roughly 0.017 eV.", "At a charge of +1, it has 6 O at 1.92 to 2.07 Å, where Zn had 6 O at 2.03 to 2.29 Å.", "These energies put the crystal 55 meV per atom above its competing phases of other formulas, so it is taken as level with them, which narrows the chemical potentials' range or fixes them.", "At a charge of −1 the extra electrons spread widely from each of the search's usual starting structures that settled in PBEsol, whose conduction band lies too low. So four distorted starting structures were relaxed again at a k-point where that band lies 0.84 eV higher. None gave a settled structure with those electrons localised in the gap. A DX centre isn't ruled out.", "O₂ is taken as no richer than at 1000 K and 1 bar, and all else is at 0 K. With the Fermi level less than 2.41 eV above the valence-band top its energy is below zero, so it would form until it had pushed the Fermi level back. No growth is in equilibrium with so unstable a crystal. Its own atoms' chemical potentials are on average 0.06 eV higher than those that are used, and one element's may be many times that, which would shift the formation energies, but not the levels.", "Only the nearest neighbours are listed, so longer bonds may be left out. HSE06 often makes so wide a gap too narrow, by a few tenths of an eV or, in the widest, by over 2 eV, so levels may lie further from one edge or both than is given, and one just inside the true gap may be missed. The edges' error also passes into the formation energies of charged states, and of those with a shallow or localised carrier.", "The remaining notes are on the crystal's structure and ground state.", "Another structure of this formula, one from the Materials Project in space group R3c, lies 23 meV per atom below the crystal."]}, "run_times": {"this_property": ["Our DFT code, r²SCAN single point, 3 runs: from 5 s (10 atoms, 98 k-points) to 23 s (80 atoms, 1 k-point) on 4 vCPUs, summing to 50 s.", "Our DFT code, HSE06 single point with band energies (10 atoms, 98 k-points, bands at 1 k-point): 27 s on 16 vCPUs (AMD EPYC).", "Our DFT code, r²SCAN single point with band energies (10 atoms, 196 k-points, bands at 4 k-points): 8 s on 4 vCPUs (AMD EPYC).", "Our DFT code, r²SCAN DFPT Γ-point phonons, permittivity and Born charges with their ground state (10 atoms, 5×5×5 k-mesh, further k-points of its own for the field's response): 19 s on 16 vCPUs (AMD EPYC).", "pydefect, finite-size charge corrections, 10 runs: 2 to 4 s each on 4 vCPUs, summing to 23 s.", "Its runs, timed or not, include those on the perfect crystal, and any on an element, but not those behind its hull of competing phases."]}}